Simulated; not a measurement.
{"formula": "Ba2NiPdSb2", "space_group": "P-6m2", "property": "relaxed structure and formation energy", "method": {"name": "r²SCAN+rVV10", "program": "dft", "known_error": "On compounds with a large volume per atom in our tests, it missed measured formation enthalpies by 0.06 eV per atom and volumes by 1.7% on average. Its competing phases and elements may have used any of our builds. Put on one zero, their energies agreed within 0.13 meV per atom in nine of ten, but about one magnetic run in fifty ended in another state."}, "notes": ["A learned potential took the relaxation's first steps, and DFT finished it. No distortion of lower symmetry was looked for, except any that an order of spins or orbitals brings, so the crystal may be unstable against one.", "The values with spin–orbit coupling rest on a further run, with no atom moved and the spins started along c. All the others leave it out.", "The hull is built from a list of measured and predicted phases of these elements, in the same method. Most of those were relaxed by a learned potential and then loosely by DFT, which in a few left the potential's cell as it was.", "In our tests the cohesive energies of 22 transition metals missed by 0.4 eV per atom on average, and a compound carries its elements' errors in proportion.", "The states at the Fermi level are averaged over about 0.1 eV.", "A label such as Sb1 counts that element's sites, in the structure's order.", "Our list of phases has no other structure of this formula, so none was compared."], "caution": "Some of these results are doubtful; see the notes after them.", "structure": {"cell": {"a": 4.504, "c": 9.837}, "sites": [["Ba", "2g", 0, 0, 0.2502], ["Ni", "1c", "1/3", "2/3", 0], ["Pd", "1f", "2/3", "1/3", 0.5], ["Sb", "1d", "1/3", "2/3", 0.5], ["Sb", "1e", "2/3", "1/3", 0]], "relaxed_in": "r²SCAN+rVV10", "before_relaxation": {"source": "a calculated one from the Open Quantum Materials Database", "space_group": "P-6m2", "cell": {"a": 4.538, "c": 10.022}, "sites": [["Ba", "2g", 0, 0, 0.2496], ["Ni", "1c", "1/3", "2/3", 0], ["Pd", "1f", "2/3", "1/3", 0.5], ["Sb", "1d", "1/3", "2/3", 0.5], ["Sb", "1e", "2/3", "1/3", 0]]}}, "values": {"formation_energy_eV_per_atom": -0.851, "energy_above_hull_meV_per_atom": 81, "cohesive_energy_eV_per_atom": 4.08, "band_gap_eV": 0.0, "states_at_fermi_level_per_eV_per_atom": 0.62, "unenhanced_sommerfeld_coefficient_mJ_per_K2_per_mol_of_atoms": 1.46, "density_g_per_cm3": 6.56, "volume_Å3_per_atom": 28.81, "magnetic_order": "ferromagnetic", "kind_of_order_is_decided_in_this_method": false, "net_moment_μB_per_formula_unit": 0.53, "formation_energy_with_spin_orbit_eV_per_atom": -0.85, "band_gap_with_spin_orbit_eV": 0.0, "states_at_fermi_level_with_spin_orbit_per_eV_per_atom": 0.63, "dimensions_of_bonding": 3, "is_polar": false, "nearest_neighbours_Å": {"Ni–Sb": 2.6, "Pd–Sb": 2.6, "Ba–Pd": 3.58}, "neighbours": {"Ba": "3 Pd at 3.58 Å, 6 Sb at 3.58 Å and 3 Ni at 3.58 Å", "Ni": "3 Sb at 2.60 Å and 6 Ba at 3.58 Å", "Pd": "3 Sb at 2.60 Å and 6 Ba at 3.58 Å", "Sb1": "3 Pd at 2.60 Å and 6 Ba at 3.58 Å", "Sb2": "3 Ni at 2.60 Å and 6 Ba at 3.58 Å"}, "lowest_mixture_of_other_formulas": [{"formula": "Ba3Pd4Sb4", "space_group": "C2/m", "share_of_atoms": 0.458, "formation_energy_eV_per_atom": -0.958, "structure_is_from": "Alexandria"}, {"formula": "Ba5Sb4", "space_group": "Cmce", "share_of_atoms": 0.375, "formation_energy_eV_per_atom": -1.316, "structure_is_from": "the Materials Project"}, {"formula": "Ni", "share_of_atoms": 0.167}], "energy_above_that_mixture_meV_per_atom": 81}, "notes_on_the_results": {"notes": ["The formation energy is relative to bcc Ba, ferromagnetic fcc Ni, fcc Pd (ferromagnetic in r²SCAN+rVV10, unlike the real metal; the moments lower that metal by about 10 meV per Pd atom) and rhombohedral Sb.", "The magnetic order is undecided, since the lowest states are too close to rank with confidence. DFT often gives a metal weak moments that the real one lacks, so this one's may not be real."]}, "run_times": {"relaxation_and_ground_state": ["The learned potential PET-OMat, first guess at the structure, which DFT may not use (6 atoms): 7 s on 4 vCPUs (AMD EPYC).", "r²SCAN+rVV10 single point, 6 runs: from 6 s (6 atoms, 256 k-points, light settings) to 20 s (6 atoms, 726 k-points, spin-polarised) on 4 vCPUs (AMD EPYC), summing to 84 s.", "r²SCAN+rVV10 single point, 4 runs (spin-polarised): from 18 s (12 atoms, 363 k-points) to 50 s (24 atoms, 64 k-points, light settings) on 16 vCPUs, summing to 2.1 min.", "r²SCAN+rVV10 relaxation, 4 runs (spin-polarised): from 15 s (6 atoms, 256 k-points, 5 steps) to 33 s (12 atoms, 363 k-points, 4 steps) on 16 vCPUs (AMD EPYC), summing to 80 s.", "r²SCAN+rVV10 single point with band energies (6 atoms, 726 k-points, bands at 128 k-points, spin-polarised): 21 s on 16 vCPUs (AMD EPYC).", "r²SCAN+rVV10 single point with density of states (6 atoms, 147 k-points, 1,176-point k-mesh for the density of states, spin-polarised): 14 s on 16 vCPUs (AMD EPYC).", "r²SCAN+rVV10+SOC single point with density of states (6 atoms, 147 k-points, 1,176-point k-mesh for the density of states): 29 s on 16 vCPUs (AMD EPYC).", "Together these used 79 vCPU-minutes."]}}